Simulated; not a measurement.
{"fragment": "CH2C(C)C(C)CH2", "formula": "C6H4", "covered_by": "O*, 4 in the cell, or 3.9 a nm²", "face": "Ru(0001)", "about": "Part of a network of reactions for the thermal atomic layer deposition of Ru on itself. The slab was cut from the crystal at rev-vdW-DF2's lattice (a = 2.711, c = 4.276 Å), and is 6.4 Å thick, with its lowest 50% of atoms held. In rev-vdW-DF2's tests of this slab with Cl, CO and an adatom, a finer k-mesh than the energies' moved an energy of adsorption by up to 0.01 eV (0.5%), a wider cell (where the site was the same) by 0.01 eV (0.6%), and more held layers by 0.07 eV (3.3%), where the percentages are of those energies' mean size.", "method": "Plane-wave PAW DFT in our DFT code. rev-vdW-DF2 made the structures and vibrations, from starts that learned potentials proposed, and r²SCAN+rVV10, optB88-vdW and RPBE are single points on those structures. optB88-vdW is close kin to rev-vdW-DF2, so their agreement shows little. RPBE has no dispersion, so it binds large fragments too weakly, to the slab and to each other. A star marks what is adsorbed. Energies are electronic, with no zero-point energy unless they say so. PET-MAD ran with D3 dispersion. The slab is Ru64, with its lowest 32 atoms held, in a cell of 1.02 nm² by 22.5 Å, with a dipole correction. Its k-mesh is 2×2 shifted for structures and 3×3 shifted for energies, which are extrapolated from a Gaussian smearing of 0.2 eV. Each energy had a search for lower electronic states. rev-vdW-DF2's also tested for a magnet, and the other methods have spin only where it found one. In a bond or a structure the slab's atoms are marked (s) and the layer's (l), and z is from the slab's highest atom under the layer alone. Atoms count as bonded within 1.22 times the sum of their covalent radii plus 0.1 Å, and hollows of different stacking aren't told apart. Wavenumbers are with the slab held still, so by the reduced mass the stretch of a bond to one of its atoms is too low, by up to about half where that atom is much the lighter. The layer is held still too, so the stretch of a heavy atom's bond to one of its light atoms can be several times too low. The layer's copies are spectators, and whatever the equation names is added to them. Every structure has that same count, which stay whole on the slab but are arranged anew, and its energy is taken against the layer alone, as its own search arranged it, which needn't be the lowest way. What is added can squeeze the spectators into the rest of a small cell, which can cost more than on a wide face at this coverage. Only a metal atom that is added, bare or in a complex, may bond to spectators, and not if one of its ligands is their like. Any other bond to one counts as another species, and so as another step. Whether such a layer would form, or last at a process's temperature, isn't tested here.", "the_layer_alone_in_rev-vdW-DF2": {"copies_by_their_bonds": {"O to 3 Ru": 4}}, "known_errors": ["Against 9 binding energies of H, O and small molecules on Ru, Rh and Ir, derived from measurements, the mean absolute error was 0.33 eV (29% of the mean size) in rev-vdW-DF2, 0.49 (43%) in r²SCAN+rVV10, 0.33 (29%) in optB88-vdW and 0.29 (25%) in RPBE. In rev-vdW-DF2, all of them were too strong. RPBE's error is mostly that of NH₃ and two alkanes, which it binds too weakly or not at all. In rev-vdW-DF2, 7 differences between them of over 0.2 eV (0.61 on average) were 25% off, and 100% had the right sign. So rev-vdW-DF2 missed our pass mark (0.2 eV and 25%, with differences under 50% off and 85% right in sign). Trends between faces are barely tested. No measured case had a halogen, a precursor or a large ligand, or was on Mo or a compound.", "That check is of clean faces. Among spectators only two values were checked, water's binding among O on Ru and CO's barrier to burning among O on Rh (with 0.44 of a layer, against the measured 0.5), and the mean absolute error was 0.18 eV (20% of the mean size) in rev-vdW-DF2, 0.33 (37%) in r²SCAN+rVV10, 0.18 (21%) in optB88-vdW and 0.27 (30%) in RPBE. These are too few for a pass.", "A lower arrangement may exist. A fragment that is no step's reactant has seldom had such a start.", "Of 161 random states and tops on covered faces, a search twice as long from another seed found one lower by over 0.1 eV for 29 (18%), by 1.12 eV at most, and only a higher one for 25. It found one for 1 of the 2 that had none.", "In 14 random cases with no spin in the narrower cells, VASP's r²SCAN+rVV10 gave the saddles' heights over their two ends within 0.008 eV of this program's on average (1.0% of their mean size), and 0.04 eV at worst."], "search": "The learned potential PET-MAD relaxed 56 starts, and then 32 changes to the lowest. Some were set aside, as it broke up (2 starts); it bonded to a spectator (2 starts). Another learned potential relaxed the lowest again. DFT relaxed 3 of the proposed structures.", "reaction": "6 CH4(g) → CH2C(C)C(C)CH2* + 10 H2(g)", "its_energy_eV": {"covered": {"rev-vdW-DF2": 6.19, "r²SCAN+rVV10": 6.9, "optB88-vdW": 6.4, "RPBE": 8.53, "range": "2.34 eV, 33% of their mean size (0.71 eV without RPBE)", "signs": "agree"}, "clean": {"rev-vdW-DF2": 5.29, "r²SCAN+rVV10": 5.85, "optB88-vdW": 5.5, "RPBE": 7.51}}, "rise_from_the_clean_face_eV": {"rev-vdW-DF2": 0.9, "r²SCAN+rVV10": 1.05, "optB88-vdW": 0.9, "RPBE": 1.01, "range": "0.15 eV, 16% of their mean size (0.15 eV without RPBE)", "signs": "agree"}, "in_rev-vdW-DF2": {"bonded": "C to 3 Ru (×2); C to 1 Ru (×4)", "bonded_on_the_clean_face": "C to 3 Ru (×2); C to 1 Ru (×4)", "bonds_to_the_slab_Å": {"C1–Ru(s)": [1.99, 2.0, 2.13], "C2–Ru(s)": [2.2], "C3–Ru(s)": [2.29], "C6–Ru(s)": [2.22], "C7–Ru(s)": [1.96, 1.99, 2.13], "C8–Ru(s)": [2.3]}, "own_bonds_Å": {"C1–C2": 1.45, "C2–C3": 1.41, "C2–C6": 1.49, "C6–C7": 1.44, "C6–C8": 1.41}, "bader_charge_e": -0.96, "bader_charges_e": {"C1": -0.49, "C2": -0.04, "C3": -0.11, "C6": -0.04, "C7": -0.45, "C8": -0.11}, "work_function_eV": {"the_layer_alone": 5.46, "with_it": 4.98}, "wavenumbers_cm-1": "161 231 262 286 303 346 420 492 523 582 620 662 674 730 740 787 897 902 992 998 1180 1241 1324 1336 1437 1452 3036 3047 3126 3136", "to_the_nearest_spectators_Å": ["H4–O(l) 2.42", "H9–O(l) 2.46", "C7–O(l) 2.96"], "structure_Å": "C1 0.00 0.00 1.24; C2 0.54 1.05 2.08; C3 -0.30 2.15 2.35; H4 0.11 3.08 2.74; H5 -1.35 1.96 2.58; C6 2.03 1.06 2.10; C7 2.58 0.02 1.26; C8 2.86 2.17 2.37; H9 2.44 3.10 2.75; H10 3.91 1.98 2.61; Ru(s) 1.33 -0.71 -0.06; Ru(s) -0.05 1.80 0.10; Ru(s) -1.43 -0.63 0.02; Ru(s) 2.67 1.80 0.11; Ru(s) 4.04 -0.65 0.09; O(l) -0.02 4.99 1.26; O(l) 2.80 4.95 1.16; O(l) 5.53 0.24 1.20"}, "run_times": ["a search for a fragment's layers with the learned potential PET-MAD (82 atoms): 707 s on 16 vCPUs (AMD EPYC).", "anneals by molecular dynamics, and relaxations with a learned potential, and not DFT (68 atoms): 100 s on one shared H100.", "relaxations with a learned potential, and not DFT, 2 runs (68 to 78 atoms): 1 s each on one shared H100.", "rev-vdW-DF2 relaxation of a slab in our DFT code, 8 runs (68 to 78 atoms): 27 to 141 s each on 16 vCPUs (AMD EPYC, Intel Xeon).", "rev-vdW-DF2 single point on a slab in our DFT code, with a search for lower electronic states, 3 runs (68 to 78 atoms): 15 to 807 s each on 16 vCPUs (AMD EPYC, Intel Xeon).", "a search for a fragment's poses with the learned potential PET-MAD (74 atoms): 334 s on 16 vCPUs (AMD EPYC).", "a search for a fragment's poses among spectators with the learned potential PET-MAD (78 atoms): 126 s on 16 vCPUs (AMD EPYC).", "r²SCAN+rVV10 single point on a slab in our DFT code, with a search for lower electronic states, 2 runs (68 to 78 atoms): 116 to 145 s each on 16 vCPUs (AMD EPYC).", "optB88-vdW single point on a slab in our DFT code, with a search for lower electronic states, 2 runs (68 to 78 atoms): 42 to 165 s each on 16 vCPUs (AMD EPYC, Intel Xeon).", "RPBE single point on a slab in our DFT code, with a search for lower electronic states, 2 runs (68 to 78 atoms): 25 to 37 s each on 16 vCPUs (AMD EPYC).", "rev-vdW-DF2 force constants of an adsorbate by finite differences in our DFT code, 2 runs (78 atoms): 389 to 462 s each on 16 vCPUs (AMD EPYC)."]}